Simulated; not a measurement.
{"formula": "SrSnSiO5", "space_group": "C2/c", "property": "Mössbauer parameters", "of": {"nucleus": "119Sn"}, "method": {"name": "r²SCAN", "program": "dft", "known_error": "In our tests its isomer shifts missed 27 measured ones by 0.12 mm/s on average, and its splittings were typically a quarter off, and too large for tin(II)."}, "notes": ["The parameters are for atoms at rest. Velocities are for the γ ray of 23.87 keV. The splitting has the sign of eQVzz, for the excited level's tabulated quadrupole moment Q of −132 mb (Stone, IAEA, INDC(NDS)-0833, 2021).", "The isomer shift is against CaSnO₃ or SnO₂, from the density at the nucleus by a straight line that is fitted to the measured shifts of 27 sites. How well it ranks similar crystals hasn't been tested.", "Spin–orbit coupling is left out, which can move the gradients at and beside Sn. In our tests it moved some heavy elements' by next to nothing, and Bi's in Bi₂Se₃ by over half.", "The remaining notes are on the crystal's structure and ground state.", "The gap in r²SCAN is typically 20 to 30% too narrow, by our tests."], "values": {"sites": {"Sn": {"isomer_shift_mm_per_s": 0.03, "quadrupole_splitting_mm_per_s": 1.74, "Vzz_1e21_V_per_m2": -20.7, "asymmetry": 0.28, "Vzz_axis": "towards a neighbouring O"}}}, "structure": {"cell": {"a": 6.823, "b": 9.149, "c": 7.228, "beta": 113.55}, "sites": [["Sr", "4e", 0, 0.3383, 0.25], ["Sn", "4a", 0, 0, 0], ["Si", "4e", 0, 0.686, 0.25], ["O", "4e", 0, 0.079, 0.25], ["O", "8f", 0.1, 0.2109, 0.6223], ["O", "8f", 0.1796, 0.4239, 0.9085]], "relaxed_in": "r²SCAN", "starting_structure": "a calculated one from the Alexandria database"}, "ground_state": {"method": "r²SCAN", "program": "dft", "energy_above_hull_meV_per_atom": 7, "magnetic_order": "none"}, "notes_on_the_results": {"notes": ["By Löwdin's projections, Sn's valence shell holds 0.76 s and 1.43 p electrons, of which the p orbital along the axis of Vzz holds 0.48 electrons, and the two across it 0.47 each on average. These counts move charge from anions to cations, so they compare only between sites with like neighbours, and to about 0.03 electron. In our tests an imbalance of under 0.2 electron followed the gradient poorly. In a few test crystals an s electron was worth about +3.6 mm/s of shift, and a p electron −0.4."]}, "run_times": {"this_property": ["r²SCAN single point with electric field gradients (16 atoms, 192 k-points): 7 s on 16 vCPUs (AMD EPYC).", "r²SCAN single point (16 atoms, 192 k-points): 8 s on 16 vCPUs (AMD EPYC).", "Together these used 4.0 vCPU-minutes."]}}